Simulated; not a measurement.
{"formula": "Cs2HfW3O12", "space_group": "C2", "property": "effective masses", "method": {"name": "r²SCAN without spin–orbit coupling or phonons, as the bare bands' conductivity masses, averaged over each edge's carriers at 300 K", "program": "The DFT code and BoltzTraP2 26.3.1"}, "notes": ["A carrier's mass is the harmonic mean over directions.", "The distance to the next band is the least at one k-point, among the states within 0.1 eV of the edge.", "Spin–orbit coupling on its heavy atoms can change the masses markedly.", "Values are capped at 50 mₑ. A heavier mass is only rough, and the interpolation's noise can make it far too light.", "Coordinates of k are in the reciprocal axes of the conventional cell.", "The remaining notes are on the crystal's structure and ground state.", "In a wide-gap oxide of Ti, V, Nb, Ta, Mo or W, the gap in r²SCAN is typically 0 to 15% below the measured edge of absorption, by our tests."], "caution": "Some of these results are doubtful; see the notes after them.", "values": {"electron_mass_mₑ": 3.6, "electron_masses_by_direction_mₑ": {"along b": 2.2, "along a": 2.7, "normal to the ab plane": "over 50"}, "electron_density_of_states_mass_mₑ": 5.4, "effective_density_of_conduction_states_at_300_K_per_cm3": 3.1e+20, "conduction_bottom_at": "zone-boundary point k = (1, 0, 0)", "distance_to_the_next_conduction_band_eV": 0.54, "hole_mass_mₑ": 3.7, "hole_masses_by_direction_mₑ": {"at 6° from the normal to the ab plane": 1.8, "along b": 7.1, "at 6° from a": 7.8}, "hole_density_of_states_mass_mₑ": 8.1, "effective_density_of_valence_states_at_300_K_per_cm3": 5.7e+20, "valence_top_at": "zone-boundary point k = (0, 0, 0.5)", "distance_to_the_next_valence_band_eV": 0.01}, "structure": {"cell": {"a": 12.866, "b": 7.459, "c": 7.364, "beta": 125.65}, "sites": [["Cs", "4c", 0.1289, 0, 0.8803], ["Hf", "2a", 0, 0.4689, 0], ["W", "2b", 0, 0.5156, 0.5], ["W", "4c", 0.2471, 0.2598, 0.5148], ["O", "4c", 0.0623, 0.4699, 0.7969], ["O", "4c", 0.1277, 0.3028, 0.5644], ["O", "4c", 0.122, 0.6722, 0.5553], ["O", "4c", 0.1344, 0.277, 0.2031], ["O", "4c", 0.1311, 0.6656, 0.203], ["O", "4c", 0.1893, 0.9826, 0.4387]], "relaxed_in": "r²SCAN", "starting_structure": "a calculated one from the Materials Project"}, "ground_state": {"method": "r²SCAN", "program": "dft", "energy_above_hull_meV_per_atom": 0, "magnetic_order": "none"}, "notes_on_the_results": {"notes": ["Electrons, whose edge lies at the zone-boundary point k = (1, 0, 0): 2.22 mₑ along b, 2.70 along a and 62 normal to the ab plane, with a harmonic mean of 3.59. Their density-of-states mass, with all bands and valleys, is 5.38 mₑ. At the edge's own wavevector, the next band lies 0.82 eV higher. Among the states within 0.1 eV of the edge, that vertical distance falls to about 0.54 eV.", "The remaining notes are on the crystal's structure and ground state.", "Learned potentials relaxed some other structures of this formula and put them higher, and DFT didn't calculate them, so one may still be lower."], "on_the_method": {"known_error": "We have no test on bands as narrow as its electrons' and holes', whose masses depend strongly on the functional, and whose real carriers often hop as small polarons."}}, "run_times": {"this_property": ["r²SCAN single point with band energies, 5 runs (18 atoms, 3×3×3 k-mesh): from 21 s (bands at 57 k-points) to 58 s (bands at 320 k-points) on 16 vCPUs (Intel Xeon), summing to 3.7 min.", "r²SCAN single point with band energies (18 atoms, 3×3×3 k-mesh, bands at 1 k-point): 18 s on 4 vCPUs (Intel Xeon).", "BoltzTraP2, band interpolation and Boltzmann transport (18 atoms, 8 bands, 579 irreducible k-points): 5 s on 4 vCPUs (AMD EPYC).", "Together these used 61 vCPU-minutes."]}}